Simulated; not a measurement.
{"formula": "Ag2B2Se3S", "space_group": "C2", "property": "surface energy and band edges", "of": {"face": "(0 0 1)", "termination": "half a plane of S, with B at 0.57 Å beneath it as cut"}, "method": {"name": "r²SCAN on a slab, with HSE06 for the band edges that are marked so", "program": "dft", "known_error": "In our tests on ten faces, ionisation energies were on average 0.4 eV off in HSE06 and 0.8 in r²SCAN, and up to 1.1 and 1.7 too low (MgO), and seven faces' affinities 0.3 and 0.4 eV off on average, and up to 0.9 and 1.2; the surface energy is untested."}, "notes": ["The band edges are the crystal's own, and leave out the face's states in the gap.", "The cut leaves half of one plane on each side, and a face that ends in a whole plane can have very different values.", "The cut breaks 6.7 B–Se (2.10 Å), 3.3 Ag–S (2.58 Å) and 3.3 B–S (1.92 Å) bonds per nm², for the two new faces together.", "The slab is bare and stoichiometric. A learned potential (PET-OMat) chose its cut and starting positions, from which r²SCAN relaxed it, with its middle held. A reconstruction may have been missed.", "The remaining notes are on the crystal's structure and ground state.", "r²SCAN puts Cu's and Ag's filled d levels too high, so such a compound's gap is typically 0.6 to 1.1 eV too narrow, and can close."], "caution": "Some of these results are doubtful; see the notes after them.", "values": {"surface_energy_J_per_m2": 0.43, "ionisation_energy_eV": 5.87, "electron_affinity_eV": 3.8, "ionisation_energy_hse06_eV": 6.2, "electron_affinity_hse06_eV": 3.64, "gap_at_face_eV": 1.49, "empty_surface_states_below_conduction_bottom_eV": 0.58, "tensile_surface_stress_averaged_over_directions_N_per_m": 0.8, "outer_atoms_move_out_from_slab_middle_A": {"S": 0.06}}, "structure": {"cell": {"a": 10.327, "b": 5.816, "c": 5.63, "beta": 120.14}, "sites": [["Ag", "4c", 0.1112, 0, 0.8799], ["B", "4c", 0.1215, 0.4686, 0.3835], ["Se", "2a", 0, 0.6316, 0], ["Se", "4c", 0.2601, 0.2323, 0.3364], ["S", "2b", 0, 0.3084, 0.5]], "relaxed_in": "r²SCAN", "starting_structure": "a guess, made by putting other elements into a known structure and scaling its cell", "slab": {"atoms": 80, "thickness_A": 24.3, "surface_cell": {"a": 5.82, "b": 10.33, "gamma": 90.0}}}, "ground_state": {"method": "r²SCAN", "program": "dft", "energy_above_hull_meV_per_atom": 64, "magnetic_order": "none"}, "notes_on_the_results": {"notes": ["Relaxing moves Ag atoms by up to 1.3 Å, so the values are of a face that has rearranged, and may no longer end as it was cut.", "Another cut of this face gives 0.32 J/m², as the mean of its two sides.", "The remaining notes are on the crystal's structure and ground state.", "The crystal's relaxation moved far from the starting structure."]}, "run_times": {"this_property": ["The learned potential PET-OMat, first guess at the structure, which DFT may not use (8 atoms): 8 s on 4 vCPUs (AMD EPYC).", "The learned potential PET-OMat, screening and relaxations of candidate slabs, 5 runs (at most 128 atoms): from 90 s (1 face) to 6.8 min (14 faces) on 16 vCPUs (AMD EPYC), summing to 14 min.", "r²SCAN single point, 16 runs (cell with vacuum): from 14 s (24 atoms, 16 k-points) to 57 s (80 atoms, 8 k-points) on 16 vCPUs (AMD EPYC), summing to 8.1 min.", "r²SCAN single point, 7 runs: from 10 s (8 atoms, 80 k-points) to 25 s (24 atoms, 9 k-points, cell with vacuum) on 4 vCPUs (AMD EPYC), summing to 1.9 min.", "r²SCAN relaxation in a fixed cell, 8 runs (cell with vacuum): from 16 s (24 atoms, 9 k-points, 6 steps) to 94 s (72 atoms, 6 k-points, 7 steps) on 16 vCPUs (AMD EPYC), summing to 7.0 min.", "r²SCAN single point with band energies, 4 runs (cell with vacuum): from 60 s (40 atoms, 16 k-points, bands at 38 k-points) to 3.2 min (80 atoms, 8 k-points, bands at 18 k-points) on 16 vCPUs (AMD EPYC), summing to 9.4 min.", "r²SCAN single point with band energies, 2 runs (8 atoms, bands at 1 k-point): 8 s (4×4×4 k-mesh) and 8 s (48 k-points) on 4 vCPUs (AMD EPYC).", "HSE06 single point with band energies (8 atoms, 4×4×4 k-mesh, bands at 2 k-points): 22 s on 16 vCPUs (AMD EPYC).", "HSE06 single point, 3 runs (cell with vacuum): from 42 s (24 atoms, 9 k-points) to 2.6 min (48 atoms, 6 k-points) on 16 vCPUs (AMD EPYC), summing to 5.0 min.", "Together these used 12 vCPU-hours.", "These runs were for 8 cuts of its faces together."]}}